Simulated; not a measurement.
{"formula": "ZnAl10O16", "space_group": "R3m", "property": "point defect", "of": {"defect": "Al on Zn's site"}, "method": {"name": "r²SCAN supercell at one k-point, searched from several starting structures in PBEsol, relaxed in VASP, given its energies by single points in our DFT code, corrected for its size, and set against HSE06's band edges", "program": "VASP 6.6.1 for the supercells' structures, with our DFT code for their energies, our DFT code for the band edges and the permittivity, and pydefect 0.10.1 for the correction", "known_error": "This sort of defect wasn't checked systematically, but donors' levels deeper than 0.1 eV were 0.4 eV from measured ones on average, and anion vacancies' 0.6 eV; formation energies were 0.5 eV off for Schottky and Frenkel pairs, nearly all in halides, and a like calculation of neutral oxygen vacancies was 0.8 eV off. All those tests but the oxygen vacancies' had VASP's energies for the supercells, and not our DFT code's. The cells weren't relaxed again in our DFT code, which would usually change the energies only slightly."}, "notes": ["Charges from +1 to −1 were calculated, in a supercell of 81 atoms whose images lie 9.6 Å apart. There, at one mean-value k-point, away from Γ, VASP relaxed eleven defect structures with PBEsol, and then, with r²SCAN, the best at each charge that the defect held. A relaxation stops, often at its first step in the second functional, once it is predicted to gain under 4 meV more in the first or 8 meV in the second, and that gain is counted. One that runs out of steps may have up to 50 meV left. The size correction (after Kumagai and Oba) uses a static permittivity of 8.4 to 8.6 by axis.", "But for a few atoms, the crystal's cell is nearly 2 copies of a smaller one. The smaller cell's bands and phonon branches are folded into this one's zone, so a gap may be direct, or a state or mode lie at Γ, only by that folding.", "The remaining notes are on the crystal's structure and ground state.", "The gap in r²SCAN is typically 20 to 30% too narrow, by our tests."], "caution": "Some of these results are doubtful; see the notes after them.", "values": {"host_band_gap_eV": 6.41, "stable_charges": [1, 0], "transition_levels": [{"charges": "+1/0", "above_valence_band_eV": 6.33, "below_conduction_band_eV": 0.08, "kind": "shallow donor"}], "formation_energy_with_fermi_level_at_valence_band_top_eV": {"+1": -3.75, "0": 2.58, "-1": 9.52}, "formation_energy_with_fermi_level_in_mid_gap_eV": -0.54, "growth_for_these_energies": {"favours_the_defect": "most", "chemical_potentials_from_elements_at_0_K_eV": {"Al": -2.67, "Zn": 0.0}, "in_equilibrium_with": ["the phases into which the crystal would decompose, in its place", "elemental Zn", "solid Al₂O₃ from the Materials Project", "solid ZnAl₂O₄ from the Materials Project"]}, "opposite_growth": {"chemical_potentials_from_elements_at_0_K_eV": {"Al": -6.62, "Zn": -2.64}, "in_equilibrium_with": ["the phases into which the crystal would decompose, in its place", "O₂ gas at 1000 K and 1 bar", "solid Al₂O₃ from the Materials Project", "solid ZnAl₂O₄ from the Materials Project"], "adds_to_formation_energy_eV": 1.32}}, "structure": {"cell": {"a": 5.656, "c": 27.116}, "sites": [["Zn", "3a", 0, 0, 0.0002], ["Al", "3a", 0, 0, 0.1185], ["Al", "3a", 0, 0, 0.3118], ["Al", "3a", 0, 0, 0.5001], ["Al", "3a", 0, 0, 0.6213], ["Al", "9b", 0.1615, 0.8385, 0.8895], ["Al", "9b", 0.1686, 0.8314, 0.3968], ["O", "3a", 0, 0, 0.1874], ["O", "3a", 0, 0, 0.4344], ["O", "3a", 0, 0, 0.6878], ["O", "3a", 0, 0, 0.9273], ["O", "9b", 0.1542, 0.8458, 0.2676], ["O", "9b", 0.165, 0.835, 0.7629], ["O", "9b", 0.166, 0.834, 0.5237], ["O", "9b", 0.1875, 0.8125, 0.0217]], "relaxed_in": "r²SCAN", "starting_structure": "a calculated one from the Materials Project"}, "ground_state": {"method": "r²SCAN", "program": "our DFT code", "energy_above_hull_meV_per_atom": 29, "magnetic_order": "none"}, "notes_on_the_results": {"notes": ["Aligned by the mean electrostatic potential, HSE06's valence-band top lies 0.93 eV below r²SCAN's, and its conduction-band bottom 0.15 eV above r²SCAN's, whose gap is 5.33 eV with the supercell's settings. Unless it is said below, a deep level stays put while those edges move, so its depth changes by that edge's shift.", "The formation energies and levels are from single points in our DFT code with r²SCAN, at the same k-point, on the structures that VASP relaxed: the perfect cell's and the defect's at charges of +1 and −1. The elements' energies are our DFT code's too, as the chemical potentials are. The structures, the spins, the orbitals that decide which states count and the band masses are VASP's. So are r²SCAN's own gap and band edges above.", "The level (+1/0) is shallow: no deeper state of its electron was found by a search that began in PBEsol, and a hydrogen-like model with a calculated band mass of 0.41 free-electron masses binds it by roughly 0.077 eV. No negative state was found to be stable in the gap (though the crossing (+1/−1) lies only 0.23 eV inside the conduction band).", "At a charge of +1, it has 4 O at 1.79 to 1.82 Å, where Zn had 4 O at 1.93 to 1.98 Å.", "At a charge of −1 it or the atoms near it can rearrange, but the best such structure that was found misses being stable by 0.53 eV where it comes nearest: it has 4 O at 1.86 to 2.07 Å, where Zn had 4 O at 1.93 to 1.98 Å, and lies 0.4 Å off the site.", "These energies put the crystal 29 meV per atom above its competing phases of other formulas, which is within the functional's error, so it is taken as level with them, which narrows the chemical potentials' range or fixes them.", "O₂ is taken as no richer than at 1000 K and 1 bar, and all else is at 0 K. With the Fermi level less than 3.75 eV above the valence-band top its energy is below zero, so it would form until it had pushed the Fermi level back.", "Only the nearest neighbours are listed, so longer bonds may be left out. HSE06 often makes so wide a gap too narrow, by a few tenths of an eV or, in the widest, by over 2 eV, so levels may lie further from one edge or both than is given, and one just inside the true gap may be missed. The edges' error also passes into the formation energies of charged states, and of those with a shallow or localised carrier."]}, "run_times": {"this_property": ["Our DFT code, r²SCAN single point, 4 runs: from 10 s (27 atoms, 32 k-points) to 25 s (81 atoms, 1 k-point) on 4 vCPUs (Intel Xeon), summing to 73 s.", "Our DFT code, HSE06 single point with band energies (27 atoms, 25 k-points, bands at 1 k-point): 41 s on 16 vCPUs (AMD EPYC).", "Our DFT code, r²SCAN single point with band energies (27 atoms, 108 k-points, bands at 4 k-points): 18 s on 4 vCPUs (AMD EPYC).", "Our DFT code, r²SCAN DFPT Γ-point phonons, permittivity and Born charges with their ground state (27 atoms, 32 k-points, further k-points of its own for the field's response): 43 s on 16 vCPUs (AMD EPYC).", "pydefect, finite-size charge corrections, 10 runs: 2 s each on 4 vCPUs (AMD EPYC), summing to 20 s.", "Its runs, timed or not, include those on the perfect crystal, and any on an element, but not those behind its hull of competing phases."]}}